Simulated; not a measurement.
{"fragment": "NH2NH", "formula": "H3N2", "face": "β-Mo₂N(001)", "about": "Part of a network of reactions for the thermal atomic layer deposition of Mo2N on itself. The slab was cut from the crystal at rev-vdW-DF2's lattice (a = 4.244, c = 7.987 Å), and is 10.3 Å thick, with its lowest 67% of atoms held and Mo and N outermost. In rev-vdW-DF2 it had the lowest surface energy of 12 endings with the film's own formula, of 8 low-index faces that aren't polar, each in its smallest cell. In rev-vdW-DF2's tests of this slab with Cl, CO and an adatom, a finer k-mesh than the energies' moved an energy of adsorption by up to 0.03 eV (1.3%), a wider cell (where the site was the same) by 0.01 eV (0.4%), and more held layers by 0.01 eV (0.6%), where the percentages are of those energies' mean size. In rev-vdW-DF2 3.5% of the bulk crystal's phonon modes are imaginary, down to 125i cm⁻¹, so it may distort, though this slab didn't. By that functional's static energies this ending would take up more N wherever the film is stable, so a lone fragment here binds to a face that would probably be partly covered. Vibrations are taken on a rigid slab, so by the reduced mass the stretch of a bond to one of its N, other than H's, can be a quarter or more too low. The film is taken to be this form of the crystal, though it may grow in another, or be amorphous.", "method": "Plane-wave PAW DFT. rev-vdW-DF2 made the structures and vibrations, from starts that learned potentials proposed, and r²SCAN+rVV10, optB88-vdW and RPBE are single points on those structures. optB88-vdW is close kin to rev-vdW-DF2, so their agreement shows little, and RPBE has no dispersion, so it binds large fragments too weakly. A star marks what is adsorbed. Each fragment is alone in its cell on a clean face, where a film that grows is crowded and rough. Energies are electronic, with no zero-point energy unless they say so. The slab is Mo72N36, with its lowest 72 atoms held, in a cell of 1.08 nm² by 25 Å, with a dipole correction. Its k-mesh is 2×2 shifted for structures and 3×3 shifted for energies, which are extrapolated from a Gaussian smearing of 0.2 eV. Each energy had a search for lower electronic states. rev-vdW-DF2's also tested for a magnet, and the other methods have spin only where it found one. Free molecules and solids were relaxed in rev-vdW-DF2 too, in cells and meshes of their own, and each method has one cutoff for them and the slab. Atoms count as bonded within 1.22 times the sum of their covalent radii plus 0.1 Å, and hollows of different stacking aren't told apart. Wavenumbers are with the slab held still, so by the reduced mass the stretch of a bond to one of its atoms is too low, by up to about half where that atom is much the lighter.", "search": "The learned potential PET-MAD relaxed 40 starts, which were made by docking it at random sites. It then tried 16 changes to the lowest. Another learned potential relaxed 96 more starts. DFT relaxed 3 of the proposed structures.", "known_errors": ["Against 9 binding energies of H, O and small molecules on Ru, Rh and Ir, derived from measurements, the mean absolute error was 0.33 eV (29% of the mean size) in rev-vdW-DF2, 0.49 (43%) in r²SCAN+rVV10, 0.33 (29%) in optB88-vdW and 0.29 (25%) in RPBE. In rev-vdW-DF2, all of them were too strong. RPBE's error is mostly that of NH₃ and two alkanes, which it binds too weakly or not at all. In rev-vdW-DF2, 7 differences between them of over 0.2 eV (0.61 on average) were 25% off, and 100% had the right sign. So rev-vdW-DF2 missed our pass mark (0.2 eV and 25%, with differences under 50% off and 85% right in sign). Trends between faces are barely tested. No measured case had a halogen, a precursor or a large ligand, or was on Mo or a compound.", "A random 75 early fragments were searched again, about three times as hard and from another seed. In rev-vdW-DF2 that found a state over 0.1 eV lower (3% of a mean formation energy) in 6 of them, by at most 0.8 eV. The larger ones among them had had about 50 to 65 starts on PET-MAD, where later ones have 112."], "formation_energy_eV": {"reaction": "2 NH3(g) → NH2NH* + 1.5 H2(g)", "rev-vdW-DF2": -0.1, "r²SCAN+rVV10": -0.03, "optB88-vdW": -0.13, "RPBE": 0.99, "range": "1.12 eV, 358% of their mean size (0.10 eV without RPBE)", "signs": "differ, but only by RPBE's"}, "in_rev-vdW-DF2": {"bonded": "N to 2 Mo; N to 1 Mo", "bonds_to_the_slab_Å": {"N1–Mo(s)": [2.17, 2.32], "N3–Mo(s)": [2.3]}, "own_bonds_Å": {"N1–H2": 1.03, "N1–N3": 1.46, "N3–H4": 1.03, "N3–H5": 1.03}, "bader_charge_e": -0.47, "bader_charges_e": {"N1": -0.81, "H2": 0.34, "N3": -0.73, "H4": 0.37, "H5": 0.35}, "work_function_eV": {"clean": 4.15, "with_it": 3.48}, "d_band_centre_of_the_bonded_atoms_when_clean_eV": -0.32, "largest_move_of_a_slab_atom_Å": 0.19, "wavenumbers_cm-1": "163 235 313 360 446 565 684 893 1083 1197 1320 1552 3241 3300 3333", "poses_and_their_eV_above_it_on_the_structures_mesh": [["N to 2 Mo; N to 1 Mo", 0.0], ["N to 2 Mo; N to 1 Mo", 0.15], ["N to 1 Mo (×2)", 0.26]], "structure_Å": "N1 0.00 0.00 1.35; H2 -0.60 0.01 2.18; N3 1.35 -0.43 1.73; H4 1.27 -1.21 2.40; H5 1.86 0.34 2.20; Mo(s) -0.62 -1.17 -0.37; Mo(s) -0.53 1.63 -0.21; Mo(s) 2.29 -1.17 -0.23"}, "run_times": ["a search for a fragment's poses with the learned potential PET-MAD (113 atoms): 312 s on 16 vCPUs (AMD EPYC).", "relaxations with a learned potential, and not DFT (113 atoms): 10 s on one shared H100.", "rev-vdW-DF2 relaxation of a slab, 4 runs (108 to 113 atoms): 56 to 150 s each on 16 vCPUs (AMD EPYC).", "rev-vdW-DF2 single point on a slab, with a search for lower electronic states, 3 runs (108 to 113 atoms): 35 to 540 s each on 16 vCPUs (AMD EPYC, Intel Xeon).", "r²SCAN+rVV10 single point on a slab, with a search for lower electronic states, 2 runs (108 to 113 atoms): 196 to 332 s each on 16 vCPUs (AMD EPYC, Intel Xeon).", "optB88-vdW single point on a slab, with a search for lower electronic states, 2 runs (108 to 113 atoms): 90 to 247 s each on 16 vCPUs (AMD EPYC, Intel Xeon).", "RPBE single point on a slab, with a search for lower electronic states, 2 runs (108 to 113 atoms): 116 to 180 s each on 16 vCPUs (Intel Xeon).", "rev-vdW-DF2 force constants of an adsorbate by finite differences in the DFT code (113 atoms): 1,187 s on 16 vCPUs (Intel Xeon)."]}